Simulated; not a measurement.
{"formula": "NaBa3NbO6", "space_group": "R-3c", "property": "phonon spectrum", "method": {"name": "harmonic phonons by finite displacements in r²SCAN", "program": "The DFT code for the forces and phonopy 4.13 for the interpolation, with our own scripts for the force constants and sums", "known_error": "In our tests of r²SCAN on insulators without moments, the highest optical frequency at Γ, without any longitudinal shift, was typically 1.3% from the measured one (91 crystals) and the entropy at 298 K 1.2% (62), with nine in ten within about 6 and 4%, but one soft polar mode was 30% too low."}, "notes": ["The force constants are from frozen waves at 4 distinct wavevectors, on a superlattice that is at least 14 Å across.", "The LO–TO splitting is from Born charges and ε∞ found by perturbation theory with r²SCAN.", "The sums over the modes are given whether or not the crystal survives to each temperature, and leave out anharmonicity and thermal expansion.", "An instability between the calculated wavevectors could be missed, as could a weak one to a uniform strain.", "The Debye temperature is that of a Debye spectrum with the same mean frequency, and can lie far from the usual one, which rests on the sound waves.", "The dispersion's lines are in the reciprocal axes of the conventional cell, and run from Γ up to the wave that doubles the primitive cell. A point with * is interpolated, which is least sure for the lowest branches, and can make a real mode imaginary. At ζ = 0 the longitudinal modes have their shift for that direction.", "Wavevectors q are in the reciprocal axes of the conventional cell.", "The remaining notes are on the crystal's structure and ground state.", "In a wide-gap oxide of Ti, V, Nb, Ta, Mo or W, the gap in r²SCAN is typically 0 to 15% below the measured edge of absorption, by our tests."], "structure": {"cell": {"a": 10.29, "c": 11.934}, "sites": [["Na", "6a", 0, 0, 0.25], ["Ba", "18e", 0.3525, 0, 0.25], ["Nb", "6b", 0, 0, 0], ["O", "36f", 0.0204, 0.1688, 0.4019]], "relaxed_in": "r²SCAN", "starting_structure": "a calculated one from the Materials Project"}, "values": {"has_imaginary_modes": false, "highest_frequency_cm-1": 681, "optical_frequencies_at_gamma_cm-1": [75, 75, 78, 84, 89, 94, 94, 102, 104, 104, 110, 110, 121, 121, 130, 142, 145, 145, 150, 168, 168, 172, 173, 173, 180, 180, 181, 194, 194, 202, 206, 206, 244, 249, 249, 260, 266, 266, 270, 316, 316, 344, 355, 355, 366, 366, 373, 383, 383, 388, 410, 412, 412, 423, 465, 465, 473, 477, 477, 508, 508, 674, 675], "frequencies_at_zone_boundary_cm-1": {"q = (1/2, 0, 1/2)": [59, 59, 64, 64, 79, 79, 90, 90, 94, 94, 98, 98, 105, 105, 114, 114, 120, 120, 144, 144, 155, 155, 158, 158, 168, 168, 177, 177, 185, 185, 198, 198, 201, 201, 231, 231, 257, 257, 265, 265, 280, 280, 328, 328, 339, 339, 367, 367, 376, 376, 388, 388, 404, 404, 429, 429, 438, 438, 476, 476, 490, 490, 564, 564, 677, 677], "q = (0, 1/2, 1)": [59, 64, 70, 78, 79, 83, 83, 83, 84, 88, 92, 98, 104, 104, 112, 123, 126, 141, 141, 143, 155, 156, 163, 163, 164, 169, 174, 175, 176, 178, 182, 188, 203, 222, 224, 240, 245, 259, 264, 265, 271, 278, 314, 331, 336, 351, 356, 365, 378, 379, 388, 395, 398, 417, 420, 428, 444, 444, 457, 466, 514, 514, 533, 580, 677, 681], "q = (0, 0, 3/2)": [70, 70, 76, 76, 76, 76, 93, 93, 93, 93, 104, 104, 104, 104, 110, 110, 133, 133, 145, 145, 160, 160, 160, 160, 162, 162, 171, 171, 171, 171, 196, 196, 196, 196, 248, 248, 263, 263, 263, 263, 278, 278, 333, 333, 333, 333, 358, 358, 383, 383, 383, 383, 408, 408, 438, 438, 438, 438, 481, 481, 528, 528, 528, 528, 681, 681]}, "dispersion_cm-1": {"(ζ, 0, 0)": {"ζ = 0": [0, 0, 0, 75, 76, 78, 84, 89, 94, 94, 102, 104, 104, 110, 110, 121, 121, 130, 142, 145, 150, 166, 168, 172, 173, 173, 177, 180, 181, 194, 194, 202, 206, 206, 215, 244, 249, 250, 260, 266, 270, 271, 316, 344, 346, 355, 366, 366, 373, 383, 383, 388, 408, 410, 412, 423, 429, 465, 465, 473, 477, 508, 508, 611, 674, 675], "ζ = 3/4*": [61, 63, 68, 71, 75, 80, 85, 86, 92, 96, 96, 103, 106, 107, 114, 117, 126, 127, 135, 145, 152, 156, 162, 162, 167, 171, 173, 177, 178, 181, 183, 190, 207, 215, 231, 248, 249, 254, 266, 269, 271, 275, 320, 327, 333, 349, 359, 369, 372, 382, 389, 390, 397, 416, 421, 423, 440, 452, 452, 479, 508, 519, 533, 572, 678, 679], "ζ = 3/2": [59, 64, 70, 78, 79, 83, 83, 83, 84, 88, 92, 98, 104, 104, 112, 123, 126, 141, 141, 143, 155, 156, 163, 163, 164, 169, 174, 175, 176, 178, 182, 188, 203, 222, 224, 240, 245, 259, 264, 265, 271, 278, 314, 331, 336, 351, 356, 365, 378, 379, 388, 395, 398, 417, 420, 428, 444, 444, 457, 466, 514, 514, 533, 580, 677, 681]}, "(ζ, ζ, 0)": {"ζ = 0": [0, 0, 0, 75, 76, 78, 84, 89, 94, 94, 102, 104, 104, 110, 110, 121, 121, 130, 142, 145, 150, 166, 168, 172, 173, 173, 177, 180, 181, 194, 194, 202, 206, 206, 215, 244, 249, 250, 260, 266, 270, 271, 316, 344, 346, 355, 366, 366, 373, 383, 383, 388, 408, 410, 412, 423, 429, 465, 465, 473, 477, 508, 508, 611, 674, 675], "ζ = 1/3*": [51, 58, 71, 74, 78, 81, 87, 88, 91, 93, 95, 102, 106, 107, 108, 112, 127, 129, 137, 147, 153, 158, 165, 168, 168, 171, 174, 174, 178, 179, 189, 199, 203, 217, 232, 234, 245, 257, 263, 265, 271, 276, 323, 326, 340, 347, 363, 368, 371, 382, 385, 395, 398, 418, 420, 426, 435, 454, 459, 464, 500, 515, 527, 589, 677, 681], "ζ = 1/2": [59, 64, 70, 78, 79, 83, 83, 83, 84, 88, 92, 98, 104, 104, 112, 123, 126, 141, 141, 143, 155, 156, 163, 163, 164, 169, 174, 175, 176, 178, 182, 188, 203, 222, 224, 240, 245, 259, 264, 265, 271, 278, 314, 331, 336, 351, 356, 365, 378, 379, 388, 395, 398, 417, 420, 428, 444, 444, 457, 466, 514, 514, 533, 580, 677, 681]}, "(0, 0, ζ)": {"ζ = 0": [0, 0, 0, 75, 75, 78, 84, 89, 94, 94, 102, 104, 104, 110, 110, 121, 121, 140, 142, 145, 145, 150, 168, 168, 172, 173, 173, 180, 180, 181, 194, 194, 203, 206, 206, 244, 249, 249, 266, 266, 270, 310, 316, 316, 355, 355, 366, 366, 373, 382, 383, 383, 388, 410, 412, 412, 465, 465, 473, 477, 477, 508, 508, 593, 674, 675], "ζ = 3/4*": [48, 48, 72, 74, 74, 76, 84, 84, 89, 92, 92, 106, 111, 111, 112, 119, 119, 125, 137, 153, 153, 155, 160, 162, 162, 171, 171, 172, 181, 181, 186, 186, 208, 208, 225, 251, 253, 253, 270, 270, 270, 281, 316, 316, 348, 348, 352, 369, 369, 388, 388, 390, 394, 409, 424, 424, 443, 443, 452, 489, 489, 540, 540, 559, 676, 677], "ζ = 3/2": [70, 70, 76, 76, 76, 76, 93, 93, 93, 93, 104, 104, 104, 104, 110, 110, 133, 133, 145, 145, 160, 160, 160, 160, 162, 162, 171, 171, 171, 171, 196, 196, 196, 196, 248, 248, 263, 263, 263, 263, 278, 278, 333, 333, 333, 333, 358, 358, 383, 383, 383, 383, 408, 408, 438, 438, 438, 438, 481, 481, 528, 528, 528, 528, 681, 681]}}, "density_of_states": {"bin_width_cm-1": 40, "percent_of_modes": [0, 7, 17, 9, 15, 5, 10, 1, 6, 9, 6, 5, 3, 2, 1, 0, 2, 1]}, "mean_frequency_cm-1": 258, "mean_frequency_by_element_cm-1": {"Na": 203, "Ba": 106, "Nb": 243, "O": 346}, "debye_temperature_of_the_mean_frequency_K": 495, "widest_gap_cm-1": 63, "branch_groups": [{"branches": 64, "range_cm-1": [0, 611], "kinetic_energy_percent": {"O": 53, "Ba": 28}}, {"branches": 2, "range_cm-1": [674, 681], "kinetic_energy_percent": {"O": 100}}], "zero_point_energy_meV_per_atom": 48.0, "vibrational_free_energy_meV_per_atom": {"50 K": 48, "100 K": 45, "200 K": 31, "298 K": 8, "600 K": -103, "1000 K": -307}, "vibrational_entropy_J_per_K_mol_atoms": {"50 K": 2.4, "100 K": 8.1, "200 K": 18.6, "298 K": 26.6, "600 K": 42.5, "1000 K": 54.9}, "isochoric_heat_capacity_J_per_K_mol_atoms": {"50 K": 5.2, "100 K": 11.5, "200 K": 18.4, "298 K": 21.4, "600 K": 23.9, "1000 K": 24.6}, "isochoric_specific_heat_at_298_K_J_per_g_K": 0.377, "mean_on_site_force_constant_N_per_m": {"Na": 62, "Ba": 109, "Nb": 413, "O": 133}, "rms_displacement_along_one_axis_at_298_K_Å": {"Na": 0.109, "Ba": 0.085, "Nb": 0.067, "O": 0.096}, "rms_displacement_along_one_axis_at_0_K_Å": {"Na": 0.064, "Ba": 0.037, "Nb": 0.033, "O": 0.062}, "rms_displacement_by_axis_at_298_K_Å": {"Na": {"c": 0.087, "perpendicular to c": 0.118}, "Ba": {"c": 0.085, "perpendicular to c": 0.086}, "Nb": {"c": 0.068, "perpendicular to c": 0.067}, "O": {"c": 0.09, "perpendicular to c": 0.099}}}, "ground_state": {"method": "r²SCAN", "program": "dft", "energy_above_hull_meV_per_atom": 0, "magnetic_order": "none"}, "notes_on_the_results": {"notes": ["The optical frequencies at Γ are without the shift of the longitudinal modes, which takes none above the highest.", "The zone's boundary is listed only where a wave doubles the cell. The softest mode there has 81% of its kinetic energy on Ba, and moves the atoms mostly perpendicular to c. Ba moves furthest."]}, "run_times": {"this_property": ["r²SCAN single point, 15 runs (22 atoms, 32 k-points): 18 to 33 s each on 4 vCPUs (AMD EPYC), summing to 7.1 min.", "r²SCAN single point, 42 runs (44 atoms, 16 k-points): 14 to 21 s each on 16 vCPUs (AMD EPYC), summing to 12 min.", "r²SCAN DFPT permittivity and Born charges with their ground state (22 atoms, 32 k-points, further k-points of its own for the field's response): 15 s on 16 vCPUs (AMD EPYC).", "phonopy, phonon spectrum and thermal properties from given force constants (22 atoms): 3 s on 4 vCPUs (AMD EPYC).", "phonopy, phonon density of states from given force constants (22 atoms): 2 s on 4 vCPUs (AMD EPYC).", "phonopy, phonon dispersion from given force constants (22 atoms): 2 s on 4 vCPUs (AMD EPYC).", "Together these used 3.7 vCPU-hours."]}}